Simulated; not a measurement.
{"formula": "Sc2ZrNiIr2Al3", "space_group": "Amm2", "property": "Bader charges", "method": {"name": "r²SCAN, with Bader's analysis of the density", "program": "our DFT code", "known_error": "In our tests on over 100 crystals, our DFT code's and VASP's mean charges of an element differed by 0.01 e in the median, and by about 0.3 e at most, in perchlorates, where our DFT code's match a calculation with all the electrons."}, "notes": ["A Bader charge is not an oxidation state: in a salt it's usually smaller, and in an alloy it also counts how the atoms share the space.", "Our own script averages the atoms' charges, and gives any maximum of the density on a bond between two like atoms of a non-metal or metalloid to those atoms.", "Electrons between the atoms, as in an electride, count as an atom's unless the density has a maximum there.", "The values leave out spin–orbit coupling."], "structure": {"cell": {"a": 3.595, "b": 12.019, "c": 6.916}, "sites": [["Sc", "4d", 0, 0.203, 0], ["Zr", "2a", 0, 0, 0.3864], ["Ni", "2a", 0, 0, 0.7911], ["Ir", "4e", 0.5, 0.1662, 0.2957], ["Al", "2b", 0.5, 0, 0.036], ["Al", "4e", 0.5, 0.1228, 0.6745]], "relaxed_in": "r²SCAN", "starting_structure": "a calculated one from the Open Quantum Materials Database"}, "values": {"mean_charges_e": {"Sc": 1.6, "Zr": 1.64, "Ni": -3.09, "Ir": -2.94, "Al": 1.38}, "mean_basin_volumes_Å3": {"Sc": 10.4, "Zr": 13.5, "Ni": 26.1, "Ir": 30.2, "Al": 9.5}}, "ground_state": {"method": "r²SCAN", "program": "our DFT code", "energy_above_hull_meV_per_atom": 60, "magnetic_order": "none"}, "run_times": {"this_property": ["Our DFT code, r²SCAN single point with Bader charges (9 atoms, 576 k-points): 42 s on 4 vCPUs (AMD EPYC)."]}}